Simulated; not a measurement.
{"formula": "Zr2IrPd", "space_group": "P2_1/m", "property": "optical response and colour of a metal", "method": {"name": "r²SCAN", "program": "dft", "known_error": "In our tests on 21 metals, its reflectance near 633 nm missed the measured one by 4 percentage points in the median, but by 19 to 28 in copper, TiN and AuAl₂, and in an earlier test by 38 in VN."}, "notes": ["The spectrum is that of independent particles, without local fields or spin–orbit coupling. The free electrons' damping isn't calculated, but taken as 0.1 eV. The transitions between bands are smeared by 0.1 eV, and their lifetimes, which would smooth peaks and dips, are left out.", "A reflectance is a flat surface's at normal incidence, and the colour is that of its mirror reflection in daylight. They and ε are means over polarisations. The film is free-standing and has that mean ε, and the sunlight is AM1.5G. The sphere is far smaller than the wavelength, and a value for a range is a mean over photon energy.", "The lowest plasmon is taken as the first energy at which ε₁ rises through zero with an ε₂ under 2, or under 5 if that zero is sharp. The strongest peak of energy loss can lie far higher. Over 8 eV ε₁ often grazes zero, so the plasmon can be many eV wide, and another zero could have counted. Its energy hasn't been tested against measurement."], "structure": {"cell": {"a": 5.459, "b": 4.34, "c": 6.687, "beta": 109.41}, "sites": [["Zr", "2e", 0.2096, 0.25, 0.4304], ["Zr", "2e", 0.229, 0.25, 0.9225], ["Ir", "2e", 0.678, 0.25, 0.2958], ["Pd", "2e", 0.6898, 0.25, 0.7962]], "relaxed_in": "r²SCAN", "starting_structure": "a guess, made by putting other elements into another crystal's structure, and relaxing or resizing it with learned potentials"}, "values": {"unscreened_plasma_energy_of_free_electrons_eV": 3.87, "least_unscreened_plasma_energy_over_polarisations_eV": 3.33, "polarisation_of_plasmon_and_onset": "in the direction in which the crystal conducts best", "lowest_plasmon_eV": 12.81, "interband_onset_eV": null, "reflectance_percent": {"450 nm": 48, "550 nm": 52, "633 nm": 52, "650 nm": 53}, "permittivity_at_633_nm": {"ε1": 1.9, "ε2": 20}, "interband_ε2": {"0.5 eV": 65, "0.75 eV": 45, "1 eV": 35, "1.25 eV": 30, "1.5 eV": 24, "2 eV": 19, "3 eV": 16, "5 eV": 12}, "colour_CIELAB": {"L*": 77, "a*": 0, "b*": 3, "C*": 3}, "sunlight_absorbed_by_an_opaque_piece_percent": 43, "daylight_through_a_10_nm_film_percent": 24, "width_of_hyperbolic_range_eV": 0.0, "absorption_of_a_small_sphere_in_water_um2_per_um3": {"400 to 700 nm": 13, "700 to 1350 nm": 5.3}, "mean_interband_ε2_from_800_to_2500_nm": 38}, "ground_state": {"method": "r²SCAN", "program": "dft", "energy_above_hull_meV_per_atom": 0, "magnetic_order": "none"}, "notes_on_the_results": {"notes": ["The free electrons' plasma energy is 3.87 eV (4.4 at 4° from c, 3.8 along b and 3.3 nearly perpendicular to the bc plane). The plasmon is given for light polarised in the direction in which the crystal conducts best. That polarisation's ε₁ first rises through zero at 2.87 eV, but with an ε₂ of 13 that is too damped to count as a plasmon. The lowest zero that is sharp, or has little loss, is the plasmon at 12.81 eV.", "For light polarised in the direction in which the crystal conducts best, the ε₂ of the transitions between bands is already over 1 at 0.3 eV, the lowest energy that is looked at, so no onset is given. A clear window, in which it stays under 1 just above the plasmon, is looked for only where the plasmon lies under 5 eV.", "At 633 nm, by axis, ε is −5.9 + 22i at 3° from c, 5.3 + 18i along b and 6.4 + 20i nearly perpendicular to the bc plane. Depending on the polarisation, the reflectance runs from 48 to 61%, a contrast of 13 points.", "The absorption of a small sphere of it in water has no strong, clear peak between 0.5 and 5 eV, but rises to 45 μm² per μm³ by 5 eV. The sphere's plasmon needs ε₁ near −3.5 and a small ε₂.", "From 1.02 eV to 2.87 eV, ε₁ is negative for one polarisation and positive for another, and that is the widest of several such stretches. But to count as hyperbolic it has to be larger in size than ε₂ in both, and no such range is 0.05 eV wide. Within that stretch it comes nearest at 2.08 eV, where ε is −6.2 + 20i at 6° from c and 6.5 + 18i along b."]}, "run_times": {"this_property": ["r²SCAN single point with independent-particle optics (8 atoms, 420 k-points, 84 empty bands): 83 min on 4 vCPUs (AMD EPYC)."]}}